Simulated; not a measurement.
{"formula": "ScNbO4", "space_group": "P2/c", "property": "quasiparticle band gap", "method": {"name": "G₀W₀ from r²SCAN, without phonons or spin–orbit coupling, but for the values that name the coupling", "program": "dft", "known_error": "In our tests on 47 oxides of early transition metals, G₀W₀ from r²SCAN was nearly always too wide: by 0.3 eV on average against ten band gaps, and by 1.2 against 37 edges of absorption. With Ti, V or Cr that is probably partly because our basis is incomplete."}, "notes": ["For the gap with spin–orbit coupling, each band edge is moved as the coupling moves it in r²SCAN.", "Excitons absorb light below this gap: by some tens of meV in a covalent semiconductor, by up to several tenths of an eV in an oxide, and by 1 to 4 eV where molecular ions or separate groups, such as NO₂⁻ or VO₄³⁻, hold them.", "The DFT code gives the quasiparticle levels, and our own scripts extrapolate them in plane waves and k-points and interpolate them onto a denser mesh of k-points.", "Coordinates of k are in the reciprocal axes of the conventional cell."], "caution": "Some of these results are doubtful; see the notes after them.", "values": {"band_gap_eV": 5.48, "gap_type": "indirect, but nearly direct", "valence_top_at": "near k = (0.15, 0, −0.35)", "conduction_bottom_at": "Γ", "least_direct_gap_eV": 5.52, "least_direct_gap_at": "Γ", "numerical_error_eV": 0.07, "quasiparticle_weight_at_valence_top": 0.75, "quasiparticle_weight_at_conduction_bottom": 0.79, "gap_between_the_same_states_in_r²SCAN_eV": 4.0, "gap_between_the_same_states_with_bare_exchange_eV": 15.1, "band_gap_with_spin_orbit_eV": 5.48, "least_direct_gap_with_spin_orbit_eV": 5.52}, "measured": ["The measured band gap is 4.8 eV, from a fit that includes the exciton, at room temperature, by diffuse reflectance, on a powder, taken here to be of the form with space group P2/c (Garg et al., The Journal of Physical Chemistry Letters, 2023).", "A measured gap includes the effects of vibrations and of spin–orbit coupling, which usually narrow it, and an optical one is lower again by the exciton's binding. Where the gap is indirect, a value that isn't said to be direct or indirect may be the lowest direct gap.", "Measured: band gap 4.8 eV (monoclinic wolframite-type, powder, UV-vis diffuse reflectance).", "Measured: optical gap 4.8 eV (from a fit with excitons, not a Tauc plot, at room temperature, by diffuse reflectance, on a powder)."], "structure": {"cell": {"a": 4.822, "b": 5.688, "c": 5.092, "beta": 91.07}, "sites": [["Sc", "2e", 0, 0.1824, 0.25], ["Nb", "2f", 0.5, 0.6839, 0.25], ["O", "4g", 0.2361, 0.1144, 0.5927], ["O", "4g", 0.2815, 0.3938, 0.0622]], "relaxed_in": "r²SCAN", "starting_structure": "a calculated one from the Materials Project"}, "ground_state": {"method": "r²SCAN", "program": "dft", "energy_above_hull_meV_per_atom": 0, "band_gap_eV": 3.99, "magnetic_order": "none"}, "notes_on_the_results": {"notes": ["Other k-points, in another valley or along a flat band, lie so near an edge in energy that whether the gap is direct is too close to tell.", "On 32 k-points, with the screening and the empty bands cut off at 100 eV, G₀W₀'s gap is an unconverged 5.30 eV. Extrapolating the mesh, from 16 and 32 points, changes that by −0.01 eV. Extrapolating the basis, by runs with harder PAW files and cutoffs of up to 260 eV on a coarser mesh, and by a remainder that is fitted to higher cutoffs in small cells, changes it by +0.18 eV. An edge lies between the mesh's points, where the correction is interpolated. The numerical error is about ±0.07 eV, mostly from the basis.", "Spin–orbit coupling changes r²SCAN's gap by under 0.02 eV."]}, "run_times": {"this_property": ["G₀W₀@r²SCAN quasiparticle energies with their ground state, 6 runs (12 atoms): from 23 s (4 k-points, 365 bands, 100 eV screening cutoff) to 7.9 min (4 k-points, 1,377 bands, 260 eV screening cutoff) on 4 vCPUs (AMD EPYC), summing to 20 min.", "r²SCAN single point with band energies, 2 runs (12 atoms, 72 k-points): 5 s (bands at 10 k-points) and 6 s (bands at 2 k-points) on 4 vCPUs (AMD EPYC).", "r²SCAN+SOC single point with band energies (12 atoms, 72 k-points, with a search for the band edges): 2.0 min on 16 vCPUs (Intel Xeon).", "Together these used 1.9 vCPU-hours."]}}